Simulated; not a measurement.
{"property": "binding of a point defect to a dislocation", "host": "Ge", "host_structure": "diamond-cubic", "dislocation": "30° Shockley partial", "burgers_vector": "1/6⟨112⟩, 2.32 Å long", "line": "⟨110⟩", "glide_plane": "{111}", "form": "glide set, with its core atoms paired along the line", "defect": "In in place of Ge", "series": ["Substitutes for Ge, and its vacancy, at the 30° Shockley partial in Ge, by defect", "In in place of Ge at the dislocations of Ge, by dislocation", "Substitutional In at the 30° Shockley partial in diamond-cubic elements, by host"], "definition": "The defect's energy in the perfect crystal less that at its best place found at the core, each over the same cell without it, so that a positive value means attraction. The defect is defined by the atoms added and removed, and may take any shape. The main value has the Fermi level at the middle of each method's own gap, and on each side the charge that HSE06 makes stable there, among those found. The cores' own bands keep their filling.", "cell": "A periodic cell of 576 atoms, 16.1 Å long along the line, has two straight dislocations of opposite sign, joined by a ribbon of intrinsic stacking fault. Each lies 19 Å from the nearest other, and the cell was strained to cancel its mean stress, except along the line. One dislocation takes the defect.", "method": "Plane-wave PAW DFT in our DFT code, at 0 K, with no vibrations or spin–orbit coupling. Every run has a cutoff of 330 eV (the middle of its fade, and below the program's default for many elements), with our DFT code's larger frozen core for Ge, and Gaussian smearing of 0.01 eV. r²SCAN relaxed the structures, at its own lattice. The values in HSE06 and a dielectric-dependent r²SCAN hybrid (5.6% exact exchange, which is 1/ε∞ in r²SCAN) are single points on those. Each supercell's energy follows our DFT code's search for lower electronic states, magnetic ones included. The reference is a perfect supercell of 576 atoms with the same length along the line. Forces are under 0.02 eV/Å, at the k-point (¼, ¼, ¼). Charged cells have Kumagai and Oba's correction, with r²SCAN's static permittivity (a mean of 17.7), and the two cells are aligned by the potential at the atoms farthest from the cores. A charge counts only where our own test finds its carriers bound to the defect, and not spread through the cell or along a core. A carrier that only a hybrid's own relaxation would trap is missed.", "search": "At the core the learned potential PET-MAD made 79 relaxations, from unlike sites and from random leaps. At each charge of the main search another learned potential relaxed 59 starts. DFT relaxed 14 structures: the lowest of those and some sites picked for their strain or bonding, and at other charges its own lowest and some with a bond opened. The perfect crystal was searched likewise, with 3 in DFT.", "known_errors": "This kind of calculation missed its small check against measurements. In Si, r²SCAN binds neutral O 44% and neutral B 90% more strongly than measured, and neutral Au 53% more weakly, though measurements average over sites. A weaker check of sites, mostly against images of nitride alloys, passed with 9 of 10: in eight cases in GaN, AlN and diamond (four from one experiment) r²SCAN puts the solute on the observed side of the core, as its size alone would, and in GaN it picks the dislocation that gathers more Al, but not the one that gathers more Mg. Binding energies in other hosts, and the charge levels, are unchecked. In 15 repeats, a cell with 1.8 times the atoms changed r²SCAN's binding by 0.025 eV (3%) on average, and by up to 0.08 eV (20%) for a charged dopant in GaAs. In 5, a longer line changed it by 0.016 eV (1%) on average. In 29 random cases, two searches from different seeds, one twice as wide and neither with exchanges of atoms, gave main values within 0.05 eV in 25. For a vacancy and an interstitial in SiC they differed by 0.6 and 0.7 eV (19 and 66%). In 6 cases the energy at some charge differed by over 0.1 eV, so the other charges and the levels are less sure. On 67 bindings in 14 semiconductors, r²SCAN in VASP differed by 0.024 eV (2%) on average, and at most by 0.18 eV (43%), for Cu in InP. That leaves out five in which VASP ended in another spin state, and those in which it gave no value. In 58 tests of r²SCAN, PBEsol and RPBE on small cells, these settings gave forces within 0.5% of those at 600 eV with the default cores.", "doubts": ["Some of these results are doubtful; see the notes after them."], "charge": {"at_the_core": -1, "in_the_perfect_crystal": -1}, "binding_energy_eV": {"r²SCAN": 0.42, "HSE06": 0.43, "dielectric-dependent r²SCAN hybrid": 0.43}, "agreement": "All find attraction. They span 0.01 eV, or 2% of their mean size.", "by_charge": {"+1": {"r²SCAN at the core": "leaves holes in a band", "r²SCAN in the perfect crystal": "leaves holes in a band"}, "0": {"r²SCAN at the core": "leaves holes in a band", "r²SCAN in the perfect crystal": "leaves holes in a band"}, "−1": {"r²SCAN at the core": "4 Ge at 2.56–2.63 Å, 0.0 μB", "r²SCAN in the perfect crystal": "4 Ge at 2.56 Å, 0.0 μB", "binding_eV": {"r²SCAN": 0.42, "HSE06": 0.43}}}, "charge_levels": {"about": "Transitions between the charges that count, in eV above the perfect crystal's valence edge, so with no shallow, hydrogen-like ones. HSE06 has only the charges that r²SCAN makes stable in or near its gap, at the core or in the crystal. The core's are given only within the window in which the clean core stays neutral, as judged by the clean array's bands and by opening a bond to trap two carriers.", "r²SCAN": {"crystal's_gap": 0.34, "in_the_perfect_crystal": "none found", "window": [0.09, 0.23], "at_the_core": "none found", "binding_eV_with_the_Fermi_level_at_the_window's_ends": [0.42, 0.42]}, "HSE06": {"crystal's_gap": 0.77, "in_the_perfect_crystal": "none found", "window": [0.11, 0.61], "at_the_core": "none found", "binding_eV_with_the_Fermi_level_at_the_window's_ends": [0.43, 0.43]}}, "by_place": {"about": "r²SCAN's binding at each unlike place that it relaxed, with the charge −1 there and in the perfect crystal.", "columns": ["x from the core's middle (Å)", "y", "the clean site's volume (% over the crystal's)", "nearest atoms", "binding (eV)"], "rows": [[-0.5, -3.2, 5.8, "4 Ge at 2.56–2.63 Å", 0.42], [-0.5, -3.2, 4.3, "4 Ge at 2.55–2.64 Å", 0.41], [1.8, -2.5, 5.8, "4 Ge at 2.59–2.61 Å", 0.36], [-1.8, 0.0, 8.5, "4 Ge at 2.58–2.61 Å", 0.29], [0.2, 0.9, 1.7, "4 Ge at 2.53–2.71 Å", 0.06], [11.1, -9.2, 0.1, "4 Ge at 2.56–2.57 Å", 0.01, "between the dislocations"], [-1.1, 4.2, -4.8, "4 Ge at 2.51–2.56 Å", -0.36]]}, "structures_in_r²SCAN": {"about": "Of the main states. Atoms are given in Å from the guest, with z along the line, and at the core y normal to {111}. The crystal's nearest neighbours are 2.46 Å apart. A Löwdin charge depends on its basis, and suits only a comparison of the two places.", "clean_core": {"period_ang": 8.03, "in_8.03_ang_of_line": {"rings_of_3_4_5_or_7_atoms": {"5": 3}, "atoms_without_their_four_usual_neighbours": {}}, "shortest_and_longest_bonds_ang": {"Ge–Ge": [2.41, 2.57]}, "least_and_greatest_bond_angle_deg": [90, 126]}, "at_the_core": {"ang_from_the_core's_middle": 3.3, "side": "away from the extra half-plane (stretched)", "clean_site's_Voronoi_volume_percent_over_the_crystal's": 5.8, "clean_site's_neighbours": {"Ge": 4}, "electron's_potential_energy_at_the_clean_site_over_the_far_atoms'_eV": -0.11, "nearest_atoms": "4 Ge at 2.56–2.63 Å", "ang_off_its_site": 0.07, "host_atoms_that_moved_over_0.3_bonds": 0, "Lowdin_charge_e": 0.07, "moment_added_to_the_cell_muB": 0.0, "charge_correction_eV": 0.04, "atoms": ["In 0.00 0.00 0.00", "Ge -1.33 0.77 2.05", "Ge -0.02 -2.61 0.12", "Ge 2.45 0.77 0.52", "Ge -1.32 0.82 -2.12", "Ge 3.57 -0.11 -1.51", "Ge -1.61 3.18 1.63", "Ge -0.03 -0.02 -3.99", "Ge 1.15 -3.43 -1.84", "Ge -0.02 -0.02 4.07", "Ge -3.62 -0.10 1.93", "Ge -2.35 -3.42 0.02", "Ge -3.61 -0.09 -2.15", "Ge 1.15 -3.42 2.16", "Ge 2.63 3.19 0.97", "Ge 2.37 0.70 -3.53", "Ge 3.60 -0.13 2.48", "Ge -1.47 3.22 -2.56"]}, "in_the_perfect_crystal": {"nearest_atoms": "4 Ge at 2.56 Å", "ang_off_its_site": 0.0, "host_atoms_that_moved_over_0.3_bonds": 0, "Lowdin_charge_e": 0.05, "moment_added_to_the_cell_muB": 0.0, "charge_correction_eV": 0.04, "atoms": ["In 0.00 0.00 0.00", "Ge 1.21 -0.86 2.09", "Ge 1.21 -0.86 -2.09", "Ge 0.00 2.56 0.00", "Ge -2.42 -0.86 0.00", "Ge 0.02 -0.01 4.03", "Ge 0.02 -0.01 -4.04", "Ge -3.51 -0.01 2.01", "Ge -2.35 -3.29 0.00", "Ge -1.16 3.32 2.01", "Ge -3.51 -0.01 -2.01", "Ge 2.32 3.32 0.00", "Ge 3.50 -0.01 2.04", "Ge -1.16 3.32 -2.01", "Ge 1.18 -3.29 2.04", "Ge 1.18 -3.29 -2.04", "Ge 3.50 -0.01 -2.04"]}}, "notes_on_the_results": {"doubts": ["Our DFT code warned of gap_may_close in HSE06 and the dielectric-dependent r²SCAN hybrid."]}, "run_times": ["r²SCAN relaxation of the host alone in the dipole's cell, with a search for lower electronic states, in our DFT code (576 atoms): 397 s on 32 vCPUs (AMD EPYC).", "a search of a defect's sites and shapes, with the learned potential PET-MAD, 2 runs (576 atoms): 190 to 394 s each on 16 vCPUs (AMD EPYC).", "r²SCAN relaxation of the defect in the dipole's cell, with a search for lower electronic states, in our DFT code, 14 runs (576 atoms): 28 to 64 s each on one H100.", "relaxations with a learned potential, and not DFT, 6 runs (576 atoms): 3 to 8 s each on one shared H100.", "HSE06 single point of the defect in the dipole's cell, with a search for lower electronic states, in our DFT code (576 atoms): 50 s on one H100.", "HSE06 single point of the host alone in the dipole's cell, with a search for lower electronic states, in our DFT code (576 atoms): 48 s on one H200.", "r²SCAN relaxation of carriers that the clean core traps, in the dipole's cell, with a search for lower electronic states, in our DFT code, 2 runs (576 atoms): 408 to 462 s each on 32 vCPUs (AMD EPYC).", "dielectric-dependent r²SCAN hybrid single point of the defect in the dipole's cell, with a search for lower electronic states, in our DFT code (576 atoms): 66 s on one H100.", "dielectric-dependent r²SCAN hybrid single point of the host alone in the dipole's cell, with a search for lower electronic states, in our DFT code (576 atoms): 66 s on one H200.", "r²SCAN relaxation of the host alone in the perfect supercell, with a search for lower electronic states, in our DFT code (576 atoms): 359 s on 32 vCPUs (AMD EPYC).", "r²SCAN relaxation of the defect in the perfect supercell, with a search for lower electronic states, in our DFT code, 3 runs (576 atoms): 28 to 54 s each on one H100.", "HSE06 single point of the defect in the perfect supercell, with a search for lower electronic states, in our DFT code (576 atoms): 56 s on one H100.", "HSE06 single point of the host alone in the perfect supercell, with a search for lower electronic states, in our DFT code (576 atoms): 46 s on one H200.", "dielectric-dependent r²SCAN hybrid single point of the defect in the perfect supercell, with a search for lower electronic states, in our DFT code (576 atoms): 62 s on one H100.", "dielectric-dependent r²SCAN hybrid single point of the host alone in the perfect supercell, with a search for lower electronic states, in our DFT code (576 atoms): 62 s on one H200."]}